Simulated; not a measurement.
{"formula": "AcNiRuO6", "space_group": "P312", "property": "band gap", "method": {"name": "HSE06, without phonons or spin–orbit coupling", "program": "dft", "known_error": "In our one test on a magnet of a 4d or 5d metal HSE06's gap was about 2 eV wider than the measured one, and in 44 magnetic insulators of 3d metals it missed by 0.7 eV on average."}, "notes": ["Whether the gap is direct is judged in the zone of the magnetic cell, which is twice as large as the crystal's primitive cell and folds its bands.", "If this gap lies between the filled and the empty d levels of Ni, HSE06 may overstate it, since in pyrite it sets such levels over 1 eV farther apart than GW does (Zhang and Jiang, 2021, Front. Chem. 9, 747972).", "Spin–orbit coupling, which is left out, may change this gap.", "An atomic sphere holds only a third to three quarters of a 4d or 5d ion's spin.", "The remaining notes are on the crystal's structure and ground state.", "The magnetic orders were compared without spin–orbit coupling, which is strong on Ru, and can change which is lowest.", "r²SCAN+U can choose the wrong magnetic order, or give one to a crystal that really has none."], "caution": "Some of these results are doubtful; see the notes after them.", "values": {"band_gap_eV": 2.25, "gap_type": "direct", "least_direct_gap_eV": 2.25, "band_gap_with_spin_orbit_eV": null, "sizes_of_the_largest_moments_within_atomic_spheres_μB": {"Ru": 1.61, "O": 0.13}}, "structure": {"cell": {"a": 5.047, "c": 5.38}, "sites": [["Ni", "1a", 0, 0, 0], ["Ac", "1d", "1/3", "2/3", 0.5], ["Ru", "1e", "2/3", "1/3", 0], ["O", "6l", 0.3227, 0.0378, 0.8028]], "relaxed_in": "r²SCAN+U (U = 2.4 eV on Ni)", "starting_structure": "a calculated one from the Alexandria database"}, "ground_state": {"method": "r²SCAN+U", "program": "dft", "energy_above_hull_meV_per_atom": 23, "band_gap_eV": 1.0, "band_gap_with_spin_orbit_eV": 0.94, "magnetic_order": "antiferromagnetic"}, "notes_on_the_results": {"notes": ["HSE06 can hold up moments and open a false gap in a compound of a 4d or 5d metal that is really a metal, as many ruthenates and molybdates are.", "HSE06 with spin–orbit coupling isn't set up here for magnets. The change that the coupling makes in r²SCAN+U would leave a gap of 2.19 eV, but what it does to this partly filled shell there needn't hold in HSE06."]}, "run_times": {"this_property": ["HSE06 single point with band energies (18 atoms, 32 k-points, bands at 2 k-points, spin-polarised): 61 s on 32 vCPUs (AMD EPYC)."]}}